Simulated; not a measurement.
{"formula": "NiCo2O6", "space_group": "Cmce", "property": "infrared spectrum", "method": {"name": "r²SCAN+U+rVV10 (U = 2.4 eV on Ni and 2.3 eV on Co), from the harmonic vibrations at Γ and the Born charges, with those charges from Berry phases, and with the electronic permittivity in HSE06", "program": "dft", "known_error": "In our tests of r²SCAN on 200 measured infrared and Raman lines of 41 crystals, half of the frequencies were within 1.6% and nine in ten within 7%, soft ones worst, but no intensity was compared with a measurement; none of those tests was on a magnet."}, "notes": ["In our tests HSE06's electronic permittivity was 5% below the measured one in MnO, and 7 to 25% below PBEsol+U's in four oxides.", "By symmetry, the optical modes are 6Ag + 6B1g + 6B2g + 6B3g, seen in Raman spectra alone; 8B1u + 8B2u + 5B3u, seen in infrared spectra alone; and 6Au, seen in neither.", "Only a few kinds of bond are examined in naming a mode's motion, so it may also stretch others.", "The lines are at their harmonic, transverse frequencies, and a negative one is imaginary. Stability away from Γ wasn't calculated. Intensities are areas, averaged over directions and for a mole of the formula as it's written. A relative one has the largest as 100, and is null where symmetry forbids the line. Brackets give the direction of the field that is absorbed. Only the main shares of the kinetic energy are given.", "The remaining notes are on the crystal's structure and ground state.", "In our tests on oxides, the gap in r²SCAN with a U missed measured ones by 0.5 eV on average, and was about as often too wide as too narrow.", "r²SCAN+U+rVV10 can choose the wrong magnetic order, or give one to a crystal that really has none."], "caution": "Some of these results are doubtful; see the notes after them.", "values": {"infrared_active_lines": 21, "strongest_line_cm-1": null, "as_calculated_for_the_unstable_structure": {"strongest_line_cm-1": 603, "its_intensity_km_per_mol": 2966, "total_intensity_km_per_mol": 6345, "highest_polar_longitudinal_frequency_cm-1": 726, "lines": [{"frequency_cm-1": -28, "symmetry": "B1u (∥ c)", "relative_intensity": 0, "raman_active": false, "kinetic_energy": "Co 43%, O 36%, Ni 21%"}, {"frequency_cm-1": 49, "symmetry": "Au", "relative_intensity": null, "raman_active": false, "kinetic_energy": "Co 44%, O 34%, Ni 22%"}, {"frequency_cm-1": 76, "symmetry": "B2u (∥ b)", "relative_intensity": 0, "raman_active": false, "kinetic_energy": "Co 45%, O 34%, Ni 22%"}, {"frequency_cm-1": 219, "symmetry": "B1g", "relative_intensity": null, "raman_active": true, "kinetic_energy": "Co 79%, O 21%"}, {"frequency_cm-1": 221, "symmetry": "B2g", "relative_intensity": null, "raman_active": true, "kinetic_energy": "Co 79%, O 21%"}, {"frequency_cm-1": 248, "symmetry": "B2u (∥ b)", "relative_intensity": 0, "raman_active": false, "kinetic_energy": "Ni 47%, O 27%, Co 27%"}, {"frequency_cm-1": 250, "symmetry": "B1u (∥ c)", "relative_intensity": 0, "raman_active": false, "kinetic_energy": "Ni 46%, Co 27%, O 26%"}, {"frequency_cm-1": 403, "symmetry": "B2u (∥ b)", "relative_intensity": 0, "raman_active": false, "kinetic_energy": "Ni 46%, O 29%, Co 25%"}, {"frequency_cm-1": 404, "symmetry": "B1g", "relative_intensity": null, "raman_active": true, "kinetic_energy": "Co 73%, O 27%"}, {"frequency_cm-1": 404, "symmetry": "B3u (∥ a)", "relative_intensity": 0, "raman_active": false, "kinetic_energy": "Ni 49%, Co 26%, O 25%"}, {"frequency_cm-1": 405, "symmetry": "Ag", "relative_intensity": null, "raman_active": true, "kinetic_energy": "Co 73%, O 27%"}, {"frequency_cm-1": 405, "symmetry": "Au", "relative_intensity": null, "raman_active": false, "kinetic_energy": "Ni 48%, Co 26%, O 26%"}, {"frequency_cm-1": 405, "symmetry": "B2g", "relative_intensity": null, "raman_active": true, "kinetic_energy": "Co 74%, O 26%"}, {"frequency_cm-1": 407, "symmetry": "B1u (∥ c)", "relative_intensity": 0, "raman_active": false, "kinetic_energy": "Ni 50%, Co 27%, O 24%"}, {"frequency_cm-1": 408, "symmetry": "B3g", "relative_intensity": null, "raman_active": true, "kinetic_energy": "Co 76%, O 24%"}, {"frequency_cm-1": 466, "symmetry": "B2u (∥ b)", "relative_intensity": 0, "raman_active": false, "kinetic_energy": "O 87%", "motion": "stretches Co–O"}, {"frequency_cm-1": 469, "symmetry": "Au", "relative_intensity": null, "raman_active": false, "kinetic_energy": "O 90%", "motion": "stretches Co–O"}, {"frequency_cm-1": 476, "symmetry": "B3u (∥ a)", "relative_intensity": 0, "raman_active": false, "kinetic_energy": "O 93%", "motion": "stretches Co–O"}, {"frequency_cm-1": 476, "symmetry": "B1u (∥ c)", "relative_intensity": 0, "raman_active": false, "kinetic_energy": "O 94%", "motion": "stretches Co–O"}, {"frequency_cm-1": 490, "symmetry": "B1g", "relative_intensity": null, "raman_active": true, "kinetic_energy": "O 92%"}, {"frequency_cm-1": 495, "symmetry": "B3g", "relative_intensity": null, "raman_active": true, "kinetic_energy": "O 95%"}, {"frequency_cm-1": 499, "symmetry": "B2g", "relative_intensity": null, "raman_active": true, "kinetic_energy": "O 82%, Co 18%", "motion": "stretches Co–O"}, {"frequency_cm-1": 499, "symmetry": "Ag", "relative_intensity": null, "raman_active": true, "kinetic_energy": "O 94%"}, {"frequency_cm-1": 502, "symmetry": "B1g", "relative_intensity": null, "raman_active": true, "kinetic_energy": "O 79%, Co 21%", "motion": "stretches Co–O"}, {"frequency_cm-1": 502, "symmetry": "B2g", "relative_intensity": null, "raman_active": true, "kinetic_energy": "O 92%", "motion": "stretches Co–O"}, {"frequency_cm-1": 515, "symmetry": "B1u (∥ c)", "relative_intensity": 0, "raman_active": false, "kinetic_energy": "O 74%, Co 18%", "motion": "stretches Co–O and Ni–O"}, {"frequency_cm-1": 521, "symmetry": "B2u (∥ b)", "relative_intensity": 0, "raman_active": false, "kinetic_energy": "O 74%, Co 16%", "motion": "stretches Co–O and Ni–O"}, {"frequency_cm-1": 539, "symmetry": "B1g", "relative_intensity": null, "raman_active": true, "kinetic_energy": "O 99%"}, {"frequency_cm-1": 540, "symmetry": "B3g", "relative_intensity": null, "raman_active": true, "kinetic_energy": "O 99%"}, {"frequency_cm-1": 541, "symmetry": "Ag", "relative_intensity": null, "raman_active": true, "kinetic_energy": "O 98%"}, {"frequency_cm-1": 544, "symmetry": "B2g", "relative_intensity": null, "raman_active": true, "kinetic_energy": "O 99%"}, {"frequency_cm-1": 574, "symmetry": "B3u (∥ a)", "relative_intensity": 5, "raman_active": false, "kinetic_energy": "O 82%", "motion": "stretches Co–O and Ni–O"}, {"frequency_cm-1": 579, "symmetry": "B1u (∥ c)", "relative_intensity": 0, "raman_active": false, "kinetic_energy": "O 82%", "motion": "stretches Co–O"}, {"frequency_cm-1": 583, "symmetry": "B3g", "relative_intensity": null, "raman_active": true, "kinetic_energy": "O 100%"}, {"frequency_cm-1": 583, "symmetry": "B2u (∥ b)", "relative_intensity": 11, "raman_active": false, "kinetic_energy": "O 82%", "motion": "stretches Co–O"}, {"frequency_cm-1": 587, "symmetry": "Ag", "relative_intensity": null, "raman_active": true, "kinetic_energy": "O 81%, Co 19%", "motion": "stretches Co–O"}, {"frequency_cm-1": 588, "symmetry": "Au", "relative_intensity": null, "raman_active": false, "kinetic_energy": "O 84%", "motion": "stretches Co–O and Ni–O"}, {"frequency_cm-1": 591, "symmetry": "B2g", "relative_intensity": null, "raman_active": true, "kinetic_energy": "O 81%, Co 19%", "motion": "stretches Co–O"}, {"frequency_cm-1": 594, "symmetry": "Ag", "relative_intensity": null, "raman_active": true, "kinetic_energy": "O 100%"}, {"frequency_cm-1": 597, "symmetry": "B1g", "relative_intensity": null, "raman_active": true, "kinetic_energy": "O 81%, Co 19%", "motion": "stretches Co–O"}, {"frequency_cm-1": 600, "symmetry": "B3g", "relative_intensity": null, "raman_active": true, "kinetic_energy": "O 82%, Co 18%", "motion": "stretches Co–O"}, {"frequency_cm-1": 602, "symmetry": "B1u (∥ c)", "relative_intensity": 0, "raman_active": false, "kinetic_energy": "O 66%, Ni 19%, Co 15%", "motion": "stretches Ni–O and Co–O"}, {"frequency_cm-1": 603, "symmetry": "B3u (∥ a)", "relative_intensity": 100, "raman_active": false, "kinetic_energy": "O 65%, Co 18%, Ni 17%", "motion": "stretches Ni–O and Co–O"}, {"frequency_cm-1": 605, "symmetry": "B2u (∥ b)", "relative_intensity": 93, "raman_active": false, "kinetic_energy": "O 66%, Ni 19%", "motion": "stretches Ni–O and Co–O"}, {"frequency_cm-1": 610, "symmetry": "Au", "relative_intensity": null, "raman_active": false, "kinetic_energy": "O 67%, Ni 17%, Co 16%", "motion": "stretches Ni–O and Co–O"}, {"frequency_cm-1": 623, "symmetry": "Au", "relative_intensity": null, "raman_active": false, "kinetic_energy": "O 100%", "motion": "stretches Co–O"}, {"frequency_cm-1": 623, "symmetry": "B3u (∥ a)", "relative_intensity": 0, "raman_active": false, "kinetic_energy": "O 100%", "motion": "stretches Co–O"}, {"frequency_cm-1": 628, "symmetry": "B3g", "relative_intensity": null, "raman_active": true, "kinetic_energy": "O 100%", "motion": "stretches Ni–O"}, {"frequency_cm-1": 629, "symmetry": "Ag", "relative_intensity": null, "raman_active": true, "kinetic_energy": "O 100%", "motion": "stretches Ni–O"}, {"frequency_cm-1": 631, "symmetry": "B1u (∥ c)", "relative_intensity": 3, "raman_active": false, "kinetic_energy": "O 64%, Ni 25%", "motion": "stretches Ni–O"}, {"frequency_cm-1": 650, "symmetry": "B2u (∥ b)", "relative_intensity": 0, "raman_active": false, "kinetic_energy": "O 65%, Ni 22%", "motion": "stretches Ni–O"}]}}, "structure": {"cell": {"a": 8.4, "b": 4.828, "c": 8.818}, "sites": [["Ni", "4a", 0, 0, 0], ["Co", "8d", 0.3334, 0, 0], ["O", "8f", 0, 0.1674, 0.3944], ["O", "16g", 0.166, 0.1657, 0.1057]], "relaxed_in": "r²SCAN+U+rVV10 (U = 2.4 eV on Ni and 2.3 eV on Co)", "starting_structure": "a calculated one from the Materials Project"}, "ground_state": {"method": "r²SCAN+U+rVV10", "program": "dft", "energy_above_hull_meV_per_atom": 188, "magnetic_order": "antiferromagnetic"}, "notes_on_the_results": {"notes": ["The second strongest line, at 605 cm⁻¹, is 93% as strong as the strongest, so a small error could make them change places. No line or strength counts as a value, since the structure is unstable.", "The Born charges, as means over directions and each element's atoms, are 2.97 for Ni, 3.66 for Co and −1.71 for O. A line's dipole needn't follow from the mean Born charges, since their principal values run from 0.56 to 4.21 for Ni, from 1.07 to 4.96 for Co and from −2.40 to −0.44 for O.", "An imaginary frequency means that in r²SCAN+U+rVV10 the crystal would distort along that vibration. Moving the atoms along the vibration at 28i cm⁻¹ would lower the space group to Cmc2_1."]}, "run_times": {"this_property": ["r²SCAN+U+rVV10 finite-difference Γ-point phonons with their ground state, 2 runs (18 atoms, spin-polarised): 17 min (144 k-points) and 62 min (500 k-points) on 16 vCPUs (Intel Xeon).", "r²SCAN+U+rVV10 single point with Berry-phase polarisation, 16 runs (18 atoms, 320 k-points, spin-polarised): 46 s to 2.2 min each on 16 vCPUs, summing to 26 min.", "HSE06 single point (18 atoms, 48 k-points, spin-polarised): 6.7 min on 16 vCPUs (Intel Xeon).", "HSE06 DFPT permittivity and Born charges with their ground state (18 atoms, 48 k-points, further k-points of its own for the field's response, spin-polarised): 12 min on 32 vCPUs (Intel Xeon).", "Together these used 36 vCPU-hours."]}}